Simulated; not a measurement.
{"formula": "LaBi2Sb2", "space_group": "Cmcm", "property": "plasma frequency and Fermi velocity", "method": {"name": "r²SCAN+rVV10", "program": "The DFT code and BoltzTraP2 26.3.1", "known_error": "In our tests on 28 metals, its plasma frequencies missed the measured ones by 13% in the median and were mostly too high, most of all in the magnets Fe and FeSn, at 1.7 and 2.6 times the measured."}, "notes": ["BoltzTraP2 interpolated the bands from 872 irreducible k-points. The sums over the Fermi surface are at 300 K, without spin–orbit coupling. The plasma frequency is Drude's, unscreened. All electrons are taken to have one mean free path λ, which isn't calculated. Correlations that make electrons heavier are left out."], "values": {"plasma_frequency_eV": 3.62, "rms_fermi_velocity_1e5_m_per_s": 6.49, "resistivity_times_mean_free_path_1e-16_ohm_m2": 26.6, "lowest_plasma_frequency_eV": 1.46, "highest_plasma_frequency_eV": 4.7, "resistivity_times_mean_free_path_along_best_axis_1e-16_ohm_m2": 16.8, "resistivity_times_mean_free_path_along_worst_axis_1e-16_ohm_m2": 135}, "structure": {"cell": {"a": 4.395, "b": 31.569, "c": 4.542}, "sites": [["La", "4c", 0, 0.1698, 0.25], ["Bi", "4c", 0, 0.5353, 0.25], ["Bi", "4c", 0, 0.9296, 0.25], ["Sb", "4c", 0, 0.359, 0.25], ["Sb", "4c", 0, 0.7504, 0.25]], "relaxed_in": "r²SCAN+rVV10", "starting_structure": "a calculated one from the Alexandria database"}, "ground_state": {"method": "r²SCAN+rVV10", "program": "dft", "energy_above_hull_meV_per_atom": 100, "magnetic_order": "none"}, "notes_on_the_results": {"notes": ["The plasma frequency is 4.70 eV along c, 3.89 along a and 1.46 along b, with a root mean square of 3.62. On their own k-mesh, these sums have 0.38 states per eV and atom at the Fermi level.", "The resistivity times λ is 16.8 × 10⁻¹⁶ Ω m² along c, 21.7 along a and 135 along b, with a harmonic mean of 26.6."]}, "run_times": {"this_property": ["r²SCAN+rVV10 single point with band energies, 7 runs (10 atoms, 140 k-points): from 11 s (bands at 85 k-points) to 51 s (bands at 872 k-points) on 16 vCPUs, summing to 3.1 min.", "BoltzTraP2, band interpolation and Boltzmann transport, 4 runs (10 atoms, 7 bands): from 4 s (85 irreducible k-points) to 7 s (872 irreducible k-points) on 4 vCPUs (AMD EPYC), summing to 21 s.", "Together these used 50 vCPU-minutes."]}}